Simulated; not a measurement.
{"series": "Ions by the loss of Cp from AlCpHₙ, in the gas", "what_changes": "the number of H ligands, n", "about": "These values are gathered from the members' own records, and the series may have further members that aren't given here. A pair of members is compared in the methods that have both. The methods disagree on it if two put it in opposite orders, each by more than any stated margin, and it's otherwise too close to tell if one is within that margin. Signs are counted likewise. A percentage is null where the mean size is within the margin. Agreement between methods doesn't show that they're right.", "quantities": [{"quantity": "the threshold at 0 K of dissociative attachment, with the electron on what is lost, in eV", "methods_and_checks": ["A threshold is the least energy that an electron has to bring for the parts at rest, with no barrier or resonance calculated, and a negative one means that the step gives out energy. Single points in PySCF, in a triple-zeta basis with diffuse functions (quadruple zeta for CCSD(T)), on ωB97X-D3(BJ) structures, with a shared spin–orbit shift and, unless the value is vertical, zero-point energy. A member may never have been made. Each ion has the lowest form that any start reached. Other isomers weren't searched for, and may lie lower. Thresholds of attachment aren't checked against measurements."], "members": [{"member": "e⁻ + AlCp → Al + Cp⁻", "ωB97M-V": 2.32, "PBE0-D3(BJ)": 2.24, "r²SCAN-D4": 2.21, "B2GP-PLYP-D3(BJ)": 2.17, "CCSD(T)": 2.2}, {"member": "e⁻ + AlCpH → AlH + Cp⁻", "ωB97M-V": 0.24, "PBE0-D3(BJ)": 0.56, "r²SCAN-D4": 0.7, "B2GP-PLYP-D3(BJ)": 0.32, "CCSD(T)": 0.27}, {"member": "e⁻ + AlCpH2 → AlH2 + Cp⁻", "ωB97M-V": 1.72, "PBE0-D3(BJ)": 1.6, "r²SCAN-D4": 1.56, "B2GP-PLYP-D3(BJ)": 1.54, "CCSD(T)": 1.6}], "agreement": {"margin": 0.05, "all methods": {"on_each_member's_sign": {"agree": 3, "disagree": 0}, "on_each_pair's_order": {"agree": 3, "disagree": 0}}, "PBE0-D3(BJ) against ωB97M-V": {"on_each_member's_sign": {"agree": 3, "disagree": 0}, "on_each_pair's_order": {"agree": 3, "disagree": 0}, "mean_difference": 0.04, "mean_absolute_difference_as_percent_of_the_mean_size": 12.1, "mean_absolute_difference_in_changes_between_members_as_percent_of_their_mean_size": 21.2}, "r²SCAN-D4 against ωB97M-V": {"on_each_member's_sign": {"agree": 3, "disagree": 0}, "on_each_pair's_order": {"agree": 3, "disagree": 0}, "mean_difference": 0.0633, "mean_absolute_difference_as_percent_of_the_mean_size": 17.1, "mean_absolute_difference_in_changes_between_members_as_percent_of_their_mean_size": 29.8}, "B2GP-PLYP-D3(BJ) against ωB97M-V": {"on_each_member's_sign": {"agree": 3, "disagree": 0}, "on_each_pair's_order": {"agree": 3, "disagree": 0}, "mean_difference": -0.0833, "mean_absolute_difference_as_percent_of_the_mean_size": 9.6, "mean_absolute_difference_in_changes_between_members_as_percent_of_their_mean_size": 12.5}, "CCSD(T) against ωB97M-V": {"on_each_member's_sign": {"agree": 3, "disagree": 0}, "on_each_pair's_order": {"agree": 3, "disagree": 0}, "mean_difference": -0.07, "mean_absolute_difference_as_percent_of_the_mean_size": 6.3, "mean_absolute_difference_in_changes_between_members_as_percent_of_their_mean_size": 7.2}}}, {"quantity": "the threshold at 0 K of dissociative ionisation, in eV", "methods_and_checks": ["A threshold is the least energy that an electron has to bring for the parts at rest, with no barrier or resonance calculated, and a negative one means that the step gives out energy. Single points in PySCF, in a triple-zeta basis with diffuse functions (quadruple zeta for CCSD(T)), on ωB97X-D3(BJ) structures, with a shared spin–orbit shift and, unless the value is vertical, zero-point energy. A member may never have been made. Each ion has the lowest form that any start reached. Other isomers weren't searched for, and may lie lower. The check that follows covers only the members that are marked as within it. On 16 measured thresholds of dissociative ionisation (of halomethanes, three hydrides and three carbonyls), ωB97M-V is off by a mean of 0.25 eV (2.1%), which passes the limit of 3% that was set beforehand, as do its trends."], "members": [{"member": "e⁻ + AlCp → Al⁺ + Cp + 2 e⁻", "ωB97M-V": 9.76, "PBE0-D3(BJ)": 10.06, "r²SCAN-D4": 10.06, "B2GP-PLYP-D3(BJ)": 9.89, "CCSD(T)": 9.98}, {"member": "e⁻ + AlCpH → AlH⁺ + Cp + 2 e⁻", "ωB97M-V": 10.22, "PBE0-D3(BJ)": 10.42, "r²SCAN-D4": 10.4, "B2GP-PLYP-D3(BJ)": 10.26, "CCSD(T)": 10.37}, {"member": "e⁻ + AlCpH2 → AlH2⁺ + Cp + 2 e⁻", "ωB97M-V": 10.47, "PBE0-D3(BJ)": 10.55, "r²SCAN-D4": 10.53, "B2GP-PLYP-D3(BJ)": 10.44, "CCSD(T)": 10.51}], "agreement": {"margin": 0.05, "all methods": {"on_each_member's_sign": {"agree": 3, "disagree": 0}, "on_each_pair's_order": {"agree": 3, "disagree": 0}}, "PBE0-D3(BJ) against ωB97M-V": {"on_each_member's_sign": {"agree": 3, "disagree": 0}, "on_each_pair's_order": {"agree": 3, "disagree": 0}, "mean_difference": 0.193, "mean_absolute_difference_as_percent_of_the_mean_size": 1.9, "mean_absolute_difference_in_changes_between_members_as_percent_of_their_mean_size": 31.0}, "r²SCAN-D4 against ωB97M-V": {"on_each_member's_sign": {"agree": 3, "disagree": 0}, "on_each_pair's_order": {"agree": 3, "disagree": 0}, "mean_difference": 0.18, "mean_absolute_difference_as_percent_of_the_mean_size": 1.8, "mean_absolute_difference_in_changes_between_members_as_percent_of_their_mean_size": 33.8}, "B2GP-PLYP-D3(BJ) against ωB97M-V": {"on_each_member's_sign": {"agree": 3, "disagree": 0}, "on_each_pair's_order": {"agree": 3, "disagree": 0}, "mean_difference": 0.0467, "mean_absolute_difference_as_percent_of_the_mean_size": 0.7, "mean_absolute_difference_in_changes_between_members_as_percent_of_their_mean_size": 22.5}, "CCSD(T) against ωB97M-V": {"on_each_member's_sign": {"agree": 3, "disagree": 0}, "on_each_pair's_order": {"agree": 3, "disagree": 0}, "mean_difference": 0.137, "mean_absolute_difference_as_percent_of_the_mean_size": 1.3, "mean_absolute_difference_in_changes_between_members_as_percent_of_their_mean_size": 25.4}}}, {"quantity": "the threshold at 0 K of dissociative attachment, with the electron on what remains, in eV", "methods_and_checks": ["A threshold is the least energy that an electron has to bring for the parts at rest, with no barrier or resonance calculated, and a negative one means that the step gives out energy. Single points in PySCF, in a triple-zeta basis with diffuse functions (quadruple zeta for CCSD(T)), on ωB97X-D3(BJ) structures, with a shared spin–orbit shift and, unless the value is vertical, zero-point energy. A member may never have been made. Each ion has the lowest form that any start reached. Other isomers weren't searched for, and may lie lower. Thresholds of attachment aren't checked against measurements."], "members": [{"member": "e⁻ + AlCp → Al⁻ + Cp", "ωB97M-V": 3.78, "PBE0-D3(BJ)": 3.47, "r²SCAN-D4": 3.31, "B2GP-PLYP-D3(BJ)": 3.71, "CCSD(T)": 3.58}, {"member": "e⁻ + AlCpH → AlH⁻ + Cp", "ωB97M-V": 1.97, "PBE0-D3(BJ)": 1.97, "r²SCAN-D4": 1.96, "B2GP-PLYP-D3(BJ)": 2.04, "CCSD(T)": 1.88}, {"member": "e⁻ + AlCpH2 → AlH2⁻ + Cp", "ωB97M-V": 2.39, "PBE0-D3(BJ)": 2.34, "r²SCAN-D4": 2.32, "B2GP-PLYP-D3(BJ)": 2.45, "CCSD(T)": 2.3}], "agreement": {"margin": 0.05, "all methods": {"on_each_member's_sign": {"agree": 3, "disagree": 0}, "on_each_pair's_order": {"agree": 3, "disagree": 0}}, "PBE0-D3(BJ) against ωB97M-V": {"on_each_member's_sign": {"agree": 3, "disagree": 0}, "on_each_pair's_order": {"agree": 3, "disagree": 0}, "mean_difference": -0.12, "mean_absolute_difference_as_percent_of_the_mean_size": 4.4, "mean_absolute_difference_in_changes_between_members_as_percent_of_their_mean_size": 17.1}, "r²SCAN-D4 against ωB97M-V": {"on_each_member's_sign": {"agree": 3, "disagree": 0}, "on_each_pair's_order": {"agree": 3, "disagree": 0}, "mean_difference": -0.183, "mean_absolute_difference_as_percent_of_the_mean_size": 6.8, "mean_absolute_difference_in_changes_between_members_as_percent_of_their_mean_size": 25.4}, "B2GP-PLYP-D3(BJ) against ωB97M-V": {"on_each_member's_sign": {"agree": 3, "disagree": 0}, "on_each_pair's_order": {"agree": 3, "disagree": 0}, "mean_difference": 0.02, "mean_absolute_difference_as_percent_of_the_mean_size": 2.5, "mean_absolute_difference_in_changes_between_members_as_percent_of_their_mean_size": 7.7}, "CCSD(T) against ωB97M-V": {"on_each_member's_sign": {"agree": 3, "disagree": 0}, "on_each_pair's_order": {"agree": 3, "disagree": 0}, "mean_difference": -0.127, "mean_absolute_difference_as_percent_of_the_mean_size": 4.7, "mean_absolute_difference_in_changes_between_members_as_percent_of_their_mean_size": 6.1}}}]}